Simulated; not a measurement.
{"formula": "La2CrO6", "space_group": "C2/c", "property": "electric field gradients and quadrupole couplings", "method": {"name": "r²SCAN", "program": "dft", "known_error": "In our tests on 74 crystals, 83 quadrupole couplings of various elements lay typically 10% from the measured ones, and within 25% four times in five, though small ones can be far off."}, "notes": ["The gradients are for atoms at rest. Vzz is the tensor's principal value of largest size. A coupling is the size of eQVzz/h, for the isotope's tabulated quadrupole moment Q (Stone, IAEA, INDC(NDS)-0833, 2021). A site's number counts its element's sites in the structure's order.", "The remaining notes are on the crystal's structure and ground state.", "The gap in r²SCAN is typically 20 to 30% too narrow, by our tests."], "caution": "Some of these results are doubtful; see the notes after them.", "values": {"sites": {"La": {"Vzz_1e21_V_per_m2": -6.66, "asymmetry": 0.98, "isotope": "139La", "quadrupole_coupling_size_MHz": 33.2, "highest_NQR_line_MHz": 6.38}, "Cr": {"Vzz_1e21_V_per_m2": 1.44, "asymmetry": 0.59, "isotope": "53Cr", "quadrupole_coupling_size_MHz": 5.22, "highest_NQR_line_MHz": 2.75}, "O1": {"Vzz_1e21_V_per_m2": 3.49, "asymmetry": 0.56, "isotope": "17O", "quadrupole_coupling_size_MHz": 2.16, "highest_NQR_line_MHz": 0.614}, "O2": {"Vzz_1e21_V_per_m2": 2.97, "asymmetry": 0.3, "isotope": "17O", "quadrupole_coupling_size_MHz": 1.84, "highest_NQR_line_MHz": 0.542}, "O3": {"Vzz_1e21_V_per_m2": -1.25, "asymmetry": 0.86, "isotope": "17O", "quadrupole_coupling_size_MHz": 0.775, "highest_NQR_line_MHz": 0.21}}}, "structure": {"cell": {"a": 14.443, "b": 4.403, "c": 8.448, "beta": 107.28}, "sites": [["La", "8f", 0.1697, 0.0076, 0.0847], ["Cr", "4e", 0, 0.4579, 0.25], ["O", "8f", 0.0013, 0.2366, 0.4074], ["O", "8f", 0.0977, 0.3332, 0.7975], ["O", "8f", 0.2437, 0.4791, 0.622]], "relaxed_in": "r²SCAN", "starting_structure": "a measured one from the Crystallography Open Database"}, "ground_state": {"method": "r²SCAN", "program": "dft", "energy_above_hull_meV_per_atom": 0, "magnetic_order": "none"}, "notes_on_the_results": {"notes": ["Where the asymmetry is near 1, Vzz's sign and axis say little."]}, "run_times": {"this_property": ["r²SCAN single point with electric field gradients (18 atoms, 144 k-points): 5 s on 16 vCPUs (AMD EPYC)."]}}